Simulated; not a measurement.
{"formula": "CaY2RhO6", "space_group": "P2_1/c", "property": "electronic permittivity and Born charges", "method": {"name": "HSE06 perturbation theory, with the ions held, on the structure from r²SCAN, in its magnetic order", "program": "dft", "known_error": "In our tests of HSE06 on 15 magnetic insulators, beside four in which it gave no value or didn't finish, the electronic permittivity was typically 6% from the measured one, and no crystal's mean error was much over 10%, except in two compounds of Eu, whose values were 20 and 51% too high, but no tested crystal had a moment on a 4d or 5d metal."}, "notes": ["The indices and the reflectance, at normal incidence, hold well below the gap and above the vibrations, and the polarisability is by Clausius and Mossotti's relation. A single permittivity is a mean over directions, and the single index and the reflectance follow from the mean electronic permittivity. The principal indices are listed lowest first, and the birefringence is their spread.", "Tensors have x along a and y in the plane of a and b, and a Born tensor is that of the atom at its site's listed position, with a row for each direction of the field. An element's sites are numbered in the structure's order.", "The structure's stability wasn't tested in HSE06.", "The remaining notes are on the crystal's structure and ground state.", "r²SCAN can choose the wrong magnetic order, or give one to a crystal that really has none."], "caution": "Some of these results are doubtful; see the notes after them.", "values": {"electronic_permittivity": 4.77, "refractive_index": 2.18, "principal_refractive_indices": [2.141, 2.178, 2.234], "birefringence": 0.092, "reflectance_below_the_gap": 0.138, "electronic_polarisability_Å3_per_formula_unit": 16.7, "electronic_permittivity_tensor": [[4.93, 0, 0.15], [0, 4.74, 0], [0.15, 0, 4.65]], "born_charges_e": [{"site": "Y", "mean": 3.85, "tensor": [[4.01, 0.4, 0.31], [0.15, 4.01, 0.09], [-0.12, 0.7, 3.52]]}, {"site": "Ca", "mean": 2.75, "tensor": [[2.68, 0.48, -0.44], [-0.07, 2.96, 0.02], [0.25, 0.38, 2.61]]}, {"site": "Rh", "mean": 3.82, "tensor": [[4.32, -0.55, -0.18], [-0.43, 3.31, -0.62], [0.01, -0.37, 3.85]]}, {"site": "O1", "mean": -2.39, "tensor": [[-2.99, 0.69, -0.22], [0.69, -2.23, 0.13], [-0.35, 0.11, -1.96]]}, {"site": "O2", "mean": -2.33, "tensor": [[-2.02, -0.31, -0.4], [-0.25, -3.03, -0.71], [-0.26, -0.62, -1.93]]}, {"site": "O3", "mean": -2.41, "tensor": [[-2.5, 0.41, 0.61], [0.48, -1.89, 0.53], [0.59, 0.37, -2.85]]}]}, "structure": {"cell": {"a": 5.428, "b": 5.831, "c": 9.625, "beta": 124.66}, "sites": [["Y", "4e", 0.2217, 0.0675, 0.7454], ["Ca", "2a", 0, 0, 0], ["Rh", "2d", 0.5, 0, 0.5], ["O", "4e", 0.1445, 0.1768, 0.4404], ["O", "4e", 0.243, 0.7086, 0.4158], ["O", "4e", 0.4122, 0.0709, 0.2719]], "relaxed_in": "r²SCAN", "starting_structure": "a guess, made by putting other elements into a known structure and scaling its cell"}, "ground_state": {"method": "r²SCAN", "program": "dft", "energy_above_hull_meV_per_atom": 82, "magnetic_order": "ferromagnetic", "kind_of_order_is_decided_in_this_method": false}, "notes_on_the_results": {"notes": ["Where the gap without exact exchange is narrow or closed, as it is here, HSE06's electronic permittivity can be far off.", "The remaining notes are on the crystal's structure and ground state.", "The crystal's relaxation moved far from the starting structure.", "The magnetic order is undecided, since the lowest states are too close to rank with confidence.", "The gap depends on the order: in r²SCAN and on the same k-points, another state, with opposed spins and no net moment, has a gap of 0.28 eV.", "Without a U, the gap in r²SCAN of a compound with moments on an open d shell can be several times too narrow.", "The ground state leaves out spin–orbit coupling, which is strong on Rh, and can change or remove the moments, and with them the order and any gap."]}, "run_times": {"this_property": ["HSE06 single point (20 atoms, 36 k-points, spin-polarised): 81 s on 16 vCPUs (Intel Xeon).", "HSE06 DFPT permittivity and Born charges with their ground state (20 atoms, 36 k-points, further k-points of its own for the field's response, spin-polarised): 10 min on 32 vCPUs (Intel Xeon).", "Together these used 5.9 vCPU-hours."]}}